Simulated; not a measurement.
{"formula": "C16H17N3O4", "space_group": "P-1", "property": "refractive index and optical absorption", "method": {"name": "r²SCAN+rVV10 by independent particles, moved to HSE06's gap, without excitons, local fields, phonons or spin–orbit coupling", "program": "dft", "known_error": "In our tests on three crystals of molecules or rare-gas atoms the refractive index was 6 to 9% too high, partly because their relaxed cells are denser than the measured ones."}, "notes": ["Local fields, which are strong in a molecule or a molecular ion, would lower the index most along its bonds, and can halve the birefringence, though they hardly changed a carbonate's.", "The onsets rest on HSE06's gap, which is too narrow in such crystals, and leave out excitons, which lower a real edge and so take back much of that error, or reverse it. In our two tests, that gap lay 0.3 and 0.4 eV above the measured edge of absorption.", "Coordinates of k are in the reciprocal axes of the conventional cell."], "caution": "The crystal's structure or ground state is in some doubt; see the notes after the results.", "structure": {"cell": {"a": 6.433, "b": 10.534, "c": 11.297, "alpha": 75.4, "beta": 85.52, "gamma": 75.97}, "sites": [["C", "2i", 0.0132, 0.2473, 0.4899], ["C", "2i", 0.0337, 0.4007, 0.1616], ["C", "2i", 0.0885, 0.3145, 0.5696], ["C", "2i", 0.0944, 0.0823, 0.3674], ["C", "2i", 0.0974, 0.746, 0.9798], ["C", "2i", 0.1161, 0.2192, 0.0563], ["C", "2i", 0.1223, 0.8887, 0.6577], ["C", "2i", 0.1196, 0.4701, 0.2389], ["C", "2i", 0.1609, 0.1511, 0.4412], ["C", "2i", 0.1796, 0.5669, 0.874], ["C", "2i", 0.1792, 0.2948, 0.1254], ["C", "2i", 0.2042, 0.7223, 0.5407], ["C", "2i", 0.2434, 0.6402, 0.9453], ["C", "2i", 0.2708, 0.0999, 0.0268], ["C", "2i", 0.2718, 0.7893, 0.6151], ["C", "2i", 0.4533, 0.7391, 0.2387], ["H", "2i", 0.1481, 0.8037, 0.0347], ["H", "2i", 0.1904, 0.4396, 0.7034], ["H", "2i", 0.2068, 0.0062, 0.3312], ["H", "2i", 0.2611, 0.3009, 0.5771], ["H", "2i", 0.2489, 0.0908, 0.9347], ["H", "2i", 0.246, 0.0073, 0.0907], ["H", "2i", 0.2968, 0.4858, 0.8474], ["H", "2i", 0.329, 0.1282, 0.4634], ["H", "2i", 0.3172, 0.6453, 0.5057], ["H", "2i", 0.3432, 0.2694, 0.1556], ["H", "2i", 0.2863, 0.7812, 0.2609], ["H", "2i", 0.4087, 0.6144, 0.9734], ["H", "2i", 0.4356, 0.1047, 0.0366], ["H", "2i", 0.4368, 0.7637, 0.643], ["H", "2i", 0.4653, 0.7331, 0.1428], ["H", "2i", 0.4484, 0.1933, 0.7508], ["H", "2i", 0.4363, 0.5525, 0.3098], ["O", "2i", 0.0635, 0.0492, 0.7701], ["O", "2i", 0.3143, 0.4524, 0.2514], ["O", "2i", 0.3919, 0.9519, 0.7352], ["O", "2i", 0.469, 0.3896, 0.6815], ["N", "2i", 0.0266, 0.4481, 0.7019], ["N", "2i", 0.0491, 0.6122, 0.3716], ["N", "2i", 0.197, 0.9674, 0.7265]], "relaxed_in": "r²SCAN+rVV10", "starting_structure": "a measured one from the Crystallography Open Database"}, "values": {"refractive_index_at_long_wavelengths": 1.92, "electronic_permittivity": 3.69, "refractive_index_at_589_nm": 2.16, "refractive_index_at_589_nm_by_polarisation": {"at 50° from c": 1.55, "nearly perpendicular to the bc plane": 1.95, "at 35° from b": 2.8}, "birefringence_at_long_wavelengths": 0.768, "birefringence_at_589_nm": 1.249, "abbe_number": null, "onset_of_direct_absorption_at_1_per_μm_eV": 2.6, "onset_above_band_gap_eV": 0.0, "onset_of_direct_absorption_at_10_per_μm_eV": 2.6, "direct_absorption_at_589_nm_per_μm": 0, "efficiency_of_an_ideal_solar_cell_0.5_μm_thick_by_direct_absorption_percent": 10.5}, "ground_state": {"method": "r²SCAN+rVV10", "program": "dft", "energy_above_hull_meV_per_atom": 289, "magnetic_order": "none"}, "notes_on_the_results": {"notes": ["Every transition is moved up by 0.69 eV, which makes the least direct gap 2.60 eV, as in HSE06. That is also its band gap.", "The transition across r²SCAN+rVV10's least direct gap, at the zone-boundary point k = (0.5, 0.5, 0), is allowed: its Kane energy 2|p|²/m is 1.58 eV, as a mean over polarisations.", "Some polarisation reaches 1 per μm at 2.60 eV, and at 2.93 eV all of them do, a spread of 0.33 eV. The first polarisation lies at 28° from b and the last at 55° from b, 79° apart.", "Up to 10 eV, the mean ε₂, smoothed by 0.1 eV, has 7 peaks, of which the lowest in energy and the most prominent are 5.0 at 2.7 eV, 2.7 at 5.1 eV, 2.7 at 5.7 eV and 3.1 at 6.3 eV.", "The mean index rises by 0.8045 from 656 to 486 nm, for an Abbe number of 1.4, which doesn't count, since the crystal absorbs at or near those wavelengths.", "Sunlight (AM1.5G) offers 5.1 mA/cm² above the band gap of 2.60 eV, of which a film 500 nm thick on a mirror, with no reflection at its front, absorbs 5.0. With only the radiative loss of a perfect absorber with that gap, a film's efficiency would be 10.5%.", "The remaining notes are on the crystal's structure and ground state.", "Its volume ends 9% smaller than in the measured structure from which it began. The calculation leaves out thermal and zero-point expansion.", "In our tests on crystals of molecules, so narrow a gap in r²SCAN+rVV10 was typically 25 to 40% narrower than HSE06's, which may itself be too narrow."]}, "run_times": {"this_property": ["HSE06 single point with band energies (80 atoms, 12 k-points, bands at 5 k-points): 51 s on 32 vCPUs (Intel Xeon).", "r²SCAN+rVV10 single point with independent-particle optics (80 atoms, 36 k-points, 18-point k-mesh for the optics, 302 bands, k·p interpolation between the k-points): 87 s on 16 vCPUs (Intel Xeon).", "r²SCAN+rVV10 single point with independent-particle optics (80 atoms, 36 k-points, 1 k-point for the optics, 101 empty bands): 43 s on 16 vCPUs (Intel Xeon).", "Together these used 62 vCPU-minutes."]}}